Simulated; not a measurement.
{"formula": "GdZnTl", "space_group": "P6_3/mmc", "property": "magnetic moments under pressure", "method": {"name": "r²SCAN, from cells of slightly less and more volume with the shape and atoms relaxed, at 0 K", "program": "dft", "known_error": "In our tests of r²SCAN on three strongly magnetic metals, the net moment's fall with pressure was within 12% of the measured one in two of them, but three times too small in YFe₂, and in 29 crystals whose d ln m/d ln V was 1 or more, another meta-GGA found no magnetic order in half, and typically differed by a factor of two in the rest."}, "notes": ["The values leave out spin–orbit coupling.", "The remaining notes are on the crystal's structure and ground state.", "A real form can lie above another if it is made at high pressure or temperature. DFT can also misrank two forms, as r²SCAN puts rutile above anatase, and hcp Co above bcc.", "r²SCAN can choose the wrong magnetic order in a metal."], "caution": "The crystal's structure or ground state is in some doubt; see the notes after the results.", "values": {"log_moment_slope_with_log_volume": -0.03, "hydrostatic_bulk_modulus_GPa": 65.6}, "structure": {"cell": {"a": 4.704, "c": 7.272}, "sites": [["Gd", "2a", 0, 0, 0], ["Zn", "2c", "1/3", "2/3", 0.25], ["Tl", "2d", "1/3", "2/3", 0.75]], "relaxed_in": "r²SCAN", "starting_structure": "a calculated one from the Materials Project"}, "ground_state": {"method": "r²SCAN", "program": "dft", "energy_above_hull_meV_per_atom": 40, "magnetic_order": "ferromagnetic", "kind_of_order_is_decided_in_this_method": false}, "notes_on_the_results": {"notes": ["With 2% less and more volume (steps of 0.02 in ln V), and the shape and atoms relaxed, in the same magnetic order, the pressure changes by +1.37 and −1.25 GPa, which is a bulk modulus of 65.6 GPa. Each 1% of volume changes a by 0.23% and c by 0.55%.", "The integral of the spin density's size, which is 2.55 μB per atom, changes by +0.05% when squeezed and by −0.06% when stretched, so d ln m/d ln V is −0.03. The net moment changes by +0.007 and −0.008 μB per formula unit.", "The remaining notes are on the crystal's structure and ground state.", "The crystal lies 40 meV per atom above another structure of this formula, one from OQMD in space group P6_3mc.", "The magnetic order is undecided, since the lowest states are too close to rank with confidence."]}, "run_times": {"this_property": ["r²SCAN relaxation in a fixed cell, 7 runs (6 atoms, 847 k-points, spin-polarised, 1 step): 9 to 15 s each on 16 vCPUs (AMD EPYC), summing to 75 s."]}}